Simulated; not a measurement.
{"formula": "YCr2S4", "space_group": "Imma", "property": "magnetic ground state among collinear orders", "method": {"name": "r²SCAN", "program": "dft", "known_error": "On insulators without a U in our tests, it told rightly whether a magnet has a net moment or is an antiferromagnet in 124 of 135, missed measured ordered moments by 0.4 μB on average, and gave an order to 9 of 22 that really have none. Its competing phases and elements may have used any of our builds. Put on one zero, their energies agreed within 0.13 meV per atom in nine of ten, but about one magnetic run in fifty ended in another state."}, "notes": ["The moments are spins alone, and a site's is that within a sphere whose radius is about 0.4 of its atom's shortest bond.", "A label such as Cr1 counts that element's sites, in the structure's order."], "caution": "Some of these results are doubtful; see the notes after them.", "values": {"magnetic_order": "antiferromagnetic", "kind_of_order_is_decided_in_this_method": true, "net_moment_μB_per_formula_unit": 0.0, "site_moments_μB": {"Cr1": [3.31, -3.31], "Cr2": [2.78, -2.78], "S1": [0.08, -0.08, 0.02, -0.02]}, "list_of_orders": [{"order": "the ground state's order (spins opposed in none of the Cr2–Cr2 pairs at 3.63 Å, half of the Cr1–Cr2 pairs at 3.68 Å, all of the Cr1–Cr1 pairs at 3.92 Å and none at 6.22 Å)", "energy_meV_per_magnetic_atom": -10.5}, {"order": "spins opposed in none of the Cr2–Cr2 pairs at 3.63 Å, half of the Cr1–Cr2 pairs at 3.68 Å, none of the Cr1–Cr1 pairs at 3.92 Å and all at 6.22 Å", "energy_meV_per_magnetic_atom": -6.2}, {"order": "spins opposed in none of the Cr2–Cr2 pairs at 3.63 Å, half of the Cr1–Cr2 pairs at 3.68 Å, all of the Cr1–Cr1 pairs at 3.92 Å and all at 6.22 Å", "energy_meV_per_magnetic_atom": -3.5}, {"order": "parallel spins", "energy_meV_per_magnetic_atom": 0}, {"order": "spins opposed in all of the Cr2–Cr2 pairs at 3.63 Å, half of the Cr1–Cr2 pairs at 3.68 Å, all of the Cr1–Cr1 pairs at 3.92 Å and none at 6.22 Å", "energy_meV_per_magnetic_atom": 4.2}]}, "structure": {"cell": {"a": 7.277, "b": 7.771, "c": 10.101}, "sites": [["Y", "4a", 0, 0, 0], ["Cr", "4b", 0, 0, 0.5], ["Cr", "4c", 0.25, 0.25, 0.25], ["S", "8h", 0, 0.0375, 0.2633], ["S", "8i", 0.2416, 0.25, 0.4929]], "relaxed_in": "r²SCAN", "starting_structure": "a calculated one from the Materials Project"}, "ground_state": {"method": "r²SCAN", "program": "dft", "energy_above_hull_meV_per_atom": 54}, "notes_on_the_results": {"notes": ["By their coarse meshes of k-points, the list's energies can be several meV off.", "Spins are parallel out to 3.64 Å, and opposed in half of the Cr1–Cr2 pairs at 3.67 Å and in all of the Cr1–Cr1 pairs at 3.89 Å. The spins form (010) layers 1.9 Å apart, two up and two down.", "This is the lowest state found from 11 collinear starts. The list's distances and energies, per Cr, are from rougher runs with fewer k-points, on the structure relaxed from parallel spins. With the two compared states relaxed and with the full k-points, this state lies 15.2 meV per Cr below parallel spins. The list leaves out further states, from −1.9 up. In the list, the states at −6.2 and 0 are metals.", "In its magnetic order, a distortion shifts atoms by up to 0.04 Å, which is averaged out in the structure that is given. Before that averaging, Cr1 has 6 S at 2.40 to 2.66 Å.", "Without a U, the gap in r²SCAN of a compound with moments on an open d shell can be several times too narrow."]}}